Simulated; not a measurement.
{"formula": "Ti3MnPt12", "space_group": "P4/mmm", "property": "Bader charges", "method": {"name": "r²SCAN, with Bader's analysis of the density", "program": "our DFT code", "known_error": "In our tests on over 100 crystals, our DFT code's and VASP's mean charges of an element differed by 0.01 e in the median, and by about 0.3 e at most, in perchlorates, where our DFT code's match a calculation with all the electrons."}, "notes": ["Sites are numbered by element in the order of the structure's list, and are given only where an element's atoms differ by 0.05 e or more.", "A Bader charge is not an oxidation state: in a salt it's usually smaller, and in an alloy it also counts how the atoms share the space.", "Our own script averages the atoms' charges, and gives any maximum of the density on a bond between two like atoms of a non-metal or metalloid to those atoms.", "Electrons between the atoms, as in an electride, count as an atom's unless the density has a maximum there.", "The values leave out spin–orbit coupling.", "The remaining notes are on the crystal's structure and ground state.", "r²SCAN can give a metal moments that are too large, or that the real one lacks, and can choose the wrong order."], "structure": {"cell": {"a": 3.921, "c": 15.659}, "sites": [["Ti", "1a", 0, 0, 0], ["Ti", "2g", 0, 0, 0.2547], ["Mn", "1b", 0, 0, 0.5], ["Pt", "1c", 0.5, 0.5, 0], ["Pt", "1d", 0.5, 0.5, 0.5], ["Pt", "2h", 0.5, 0.5, 0.2482], ["Pt", "4i", 0, 0.5, 0.1241], ["Pt", "4i", 0, 0.5, 0.372]], "relaxed_in": "r²SCAN", "starting_structure": "a calculated one from the Alexandria database"}, "values": {"mean_charges_e": {"Ti": 1.7, "Mn": 1.1, "Pt": -0.52}, "charges_of_unlike_sites_e": {"Pt1": -0.55, "Pt2": -0.45, "Pt3": -0.53, "Pt4": -0.55, "Pt5": -0.49}, "mean_basin_volumes_Å3": {"Ti": 8.7, "Mn": 9.9, "Pt": 17.1}}, "ground_state": {"method": "r²SCAN", "program": "our DFT code", "energy_above_hull_meV_per_atom": 0, "magnetic_order": "antiferromagnetic"}, "run_times": {"this_property": ["Our DFT code, r²SCAN single point with Bader charges (32 atoms, 432 k-points, spin-polarised): 3.7 min on 16 vCPUs (Intel Xeon)."]}}